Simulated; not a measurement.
{"formula": "LiTiSi2O6", "space_group": "C2/c", "property": "band gap and magnetic moments under pressure", "method": {"name": "r²SCAN+U (U = 1.4 eV on Ti), from cells of slightly less and more volume with the shape and atoms relaxed, at 0 K", "program": "dft", "known_error": "In our tests of r²SCAN on nine mostly stiff crystals without moments, the gap's dE/d ln V was on average 1.0 eV from the measured one and its dE/dP 7 meV per GPa, though a soft crystal's error per GPa can be many times that, and those tests say nothing of a magnet's slopes."}, "notes": ["The remaining notes are on the crystal's structure and ground state.", "The measured crystal that matches it was made under high pressure, and may be only metastable at normal pressure.", "r²SCAN+U can choose the wrong magnetic order, or give one to a crystal that really has none.", "A U can give moments to a compound with one d electron that really has none, as it does the metal SrVO₃, and VO₂, whose ions really pair."], "caution": "The crystal's structure or ground state is in some doubt; see the notes after the results.", "values": {"gap_slope_with_pressure_meV_per_GPa": -20.4, "gap_slope_with_log_volume_eV": 2.44, "least_direct_gap_slope_with_log_volume_eV": 2.57, "log_moment_slope_with_log_volume": 0.09, "hydrostatic_bulk_modulus_GPa": 120}, "structure": {"cell": {"a": 9.617, "b": 8.879, "c": 5.335, "beta": 109.93}, "sites": [["Li", "4e", 0, 0.2503, 0.25], ["Ti", "4e", 0, 0.5987, 0.25], ["Si", "8f", 0.1992, 0.088, 0.7266], ["O", "8f", 0.1193, 0.4159, 0.1586], ["O", "8f", 0.1255, 0.2513, 0.6558], ["O", "8f", 0.1433, -0.0079, 0.4498]], "relaxed_in": "r²SCAN+U (U = 1.4 eV on Ti)", "starting_structure": "a measured one from the Crystallography Open Database"}, "ground_state": {"method": "r²SCAN+U", "program": "dft", "energy_above_hull_meV_per_atom": 0, "band_gap_eV": 1.82, "magnetic_order": "ferromagnetic", "kind_of_order_is_decided_in_this_method": false}, "notes_on_the_results": {"notes": ["With 2% less and more volume (steps of 0.02 in ln V), and the shape and atoms relaxed, in the same magnetic order, the pressure changes by +2.45 and −2.35 GPa, which is a bulk modulus of 120 GPa. Each 1% of volume changes a by 0.44%, b by 0.34% and c by 0.31%, and the angles too.", "The r²SCAN+U gap changes by −48 meV when squeezed and by +50 meV when stretched, so dE/d ln V is 2.44 eV and dE/dP is −20.4 meV per GPa.", "The least direct gap changes by −50 meV when squeezed and by +52 meV when stretched, so its dE/d ln V is 2.57 eV and its dE/dP is −21.4 meV per GPa.", "The integral of the spin density's size, which is 0.11 μB per atom, changes by −0.16% when squeezed and by +0.20% when stretched, so d ln m/d ln V is 0.09. The net moment doesn't change.", "The remaining notes are on the crystal's structure and ground state.", "The magnetic order is undecided, since the lowest states are too close to rank with confidence."]}, "run_times": {"this_property": ["r²SCAN+U relaxation in a fixed cell, 9 runs (20 atoms, 175 k-points, spin-polarised): from 31 s (2 steps) to 62 s (7 steps) on 16 vCPUs (AMD EPYC), summing to 6.3 min.", "r²SCAN+U single point with band energies, 3 runs (20 atoms, 175 k-points, spin-polarised): from 17 s (bands at 60 k-points) to 28 s (bands at 61 k-points) on 16 vCPUs (AMD EPYC), summing to 68 s.", "Together these used 2.0 vCPU-hours."]}}